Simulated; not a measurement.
{"formula": "La3NiGaS7", "space_group": "P6_3", "property": "piezoelectric response", "method": {"name": "r²SCAN, from the Berry phases and stresses of strained cells, the Born charges and the vibrations at Γ, at 0 K, with those charges from Berry phases, and with the electronic permittivity in HSE06, in its magnetic order", "program": "dft", "known_error": "In our tests of r²SCAN on three crystals like wurtzite, d₃₃ was 2 to 20% from the measured one, and a soft crystal's coefficients, or those whose electrons' and atoms' parts largely cancel, can be much further off; none of those tests was on a magnet."}, "notes": ["Perturbation theory here doesn't take r²SCAN with spin, so the electronic permittivity, on which k² and g rest in part, is HSE06's. In our tests HSE06's electronic permittivity was 5% below the measured one in MnO, and 7 to 25% below PBEsol+U's in four oxides.", "The coefficients are the independent ones of one domain, in Voigt's notation, with x along a and y in the plane of a and b. e is for a held strain, and d for a free crystal. Both change sign in the inverted crystal.", "The remaining notes are on the crystal's structure and ground state.", "r²SCAN can choose the wrong magnetic order, or give one to a crystal that really has none."], "caution": "The crystal's structure or ground state is in some doubt; see the notes after the results.", "structure": {"cell": {"a": 10.135, "c": 6.134}, "sites": [["La", "6c", 0.146, 0.3736, 0], ["Ni", "2a", 0, 0, 0.3056], ["Ga", "2b", "1/3", "2/3", 0.4215], ["S", "2b", "1/3", "2/3", 0.7862], ["S", "6c", 0.0889, 0.2229, 0.5646], ["S", "6c", 0.0966, 0.5763, 0.2766]], "relaxed_in": "r²SCAN", "starting_structure": "a guess, made by putting other elements into a known structure and scaling its cell"}, "values": {"largest_longitudinal_e_C_per_m2": 1.59, "largest_longitudinal_d_pC_per_N": 60.2, "largest_shear_d_pC_per_N": 64.0, "size_of_hydrostatic_d_pC_per_N": 15.7, "largest_longitudinal_g_mV_m_per_N": 227, "largest_thickness_coupling_k2_percent": 20.1, "largest_shear_thickness_coupling_k2_percent": 20.8, "largest_clamped_film_e31f_C_per_m2": 1.46, "largest_harvesting_figure_GPa": 10.3, "e_C_per_m2": {"e14": -0.07, "e15": 0.09, "e31": 0.19, "e33": -1.59}, "d_pC_per_N": {"d14": -1.9, "d15": 2.5, "d31": 22.3, "d33": -60.2}, "elastic_constants_GPa": {"C11": 105, "C12": 33.9, "C13": 48.4, "C33": 62.1, "C44": 35.0}}, "ground_state": {"method": "r²SCAN", "program": "dft", "energy_above_hull_meV_per_atom": 0, "magnetic_order": "antiferromagnetic"}, "notes_on_the_results": {"notes": ["The longitudinal e is largest in size along c, at −1.59 C/m². Of that, −0.16 comes from the electrons with the atoms held, and −1.43 from the atoms' shifts, to which the vibration at 159 cm⁻¹ (46% S, 28% Ni and 26% La, by kinetic energy) gives −0.76.", "A plate's most nearly longitudinal thickness vibration has a coupling k² of up to 20.1%, with the plate's normal along c. Along it, the static permittivity with the cell held is 18.2, and the stiffness against stretching is 62 GPa. A shear thickness vibration's k² is up to 20.8%, with the normal along any direction 33° from c. Its motion is along (x, y, z) = (0.73, 0.01, −0.68) if the normal lies between x and z, with an e of 0.83 C/m² in size and a stiffness at zero field of 16.9 GPa. The static permittivity along that normal is 17.4.", "In a film that its substrate holds in the plane, the transverse coefficient e₃₁,f, which is the charge on its faces for a stretch in the plane, is up to 1.46 C/m² in size, with the film's normal along any direction 19° from c. With that normal, e₃₁,f is +1.46 C/m² for a stretch along (x, y, z) = (0.02, 1.00, −0.01) if the normal lies between x and z, against +1.06 for one across that. Of the +1.46, +0.16 comes from the electrons with the atoms held, and +1.30 from the atoms' shifts. The harvesting figure e₃₁,f²/ε is up to 10.3 GPa, with the normal along any direction 17° from c, where the film's relative permittivity is 23.4.", "In size, the largest longitudinal d is 60.2 pC/N, along c. The largest voltage coefficient g of a plate with electrodes on its faces, which is d over the free crystal's permittivity, both along its normal, is 227 mV m/N, along c. The largest shear coefficient of any cut is 64.0 pC/N in size, with the field along any direction 35° from c, and the shear in a plane that contains the field. The hydrostatic coefficient, which is the polarisation that an equal pressure on all sides gives, is 15.7 pC/N in size. For a field along the polar axis, in whichever sense gives the larger result, the least of the three principal strain coefficients is −22.3 pC/N.", "For comparison, the crystal was relaxed again and calculated wholly in PBEsol, with a U of 6.2 eV on Ni. Its volume there is 4.3% smaller. Its gap on the k-mesh is then 1.54 eV. That gives a largest longitudinal e of 1.80 C/m² and d of 79.4 pC/N. That relaxation, and any run in PBEsol with phonons or Berry phases, count in this record's times, but not in its values.", "The remaining notes are on the crystal's structure and ground state.", "Without a U, the gap in r²SCAN of a compound with moments on an open d shell can be several times too narrow."]}, "run_times": {"this_property": ["r²SCAN finite-difference Γ-point phonons with their ground state (24 atoms, 45 k-points, spin-polarised): 30 min on 16 vCPUs (Intel Xeon).", "r²SCAN single point with Berry-phase polarisation, 30 runs (24 atoms, spin-polarised): from 16 s to 2.7 min (both of those: 45 k-points) on 16 vCPUs, summing to 38 min.", "HSE06 single point (24 atoms, 12 k-points, spin-polarised): 93 s on 16 vCPUs (Intel Xeon).", "HSE06 DFPT permittivity and Born charges with their ground state (24 atoms, 12 k-points, further k-points of its own for the field's response, spin-polarised): 21 min on 32 vCPUs (Intel Xeon).", "PBEsol+U single point (24 atoms, 36 k-points, spin-polarised): 45 s on 4 vCPUs (AMD EPYC).", "PBEsol+U single point (24 atoms, 112 k-points, spin-polarised): 26 s on 16 vCPUs (AMD EPYC).", "PBEsol+U relaxation (24 atoms, 36 k-points, spin-polarised, 6 steps): 30 s on 16 vCPUs (AMD EPYC).", "PBEsol+U single point with band energies, 2 runs (24 atoms, 112 k-points, spin-polarised): 46 s (bands at 35 k-points) and 50 s (bands at 33 k-points) on 16 vCPUs (AMD EPYC).", "PBEsol+U DFPT Γ-point phonons, permittivity and Born charges with their ground state (24 atoms, 45 k-points, further k-points of its own for the field's response, spin-polarised): 3.7 min on 16 vCPUs (AMD EPYC).", "PBEsol+U single point with Berry-phase polarisation, 5 runs (24 atoms, 96 k-points, spin-polarised): 13 s to 2.4 min each on 16 vCPUs, summing to 4.7 min.", "Together these used 33 vCPU-hours."]}}